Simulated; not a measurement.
{"formula": "SmBS3", "space_group": "Pna2_1", "property": "Raman spectrum", "method": {"name": "harmonic modes at Γ, from force constants, Born charges and Raman tensors by perturbation theory in r²SCAN, with Placzek's formula for a powder's areas at 532 nm and 300 K, off resonance", "program": "Our DFT code, with our own scripts for the modes, their symmetries and their areas", "known_error": "In our tests on 40 insulators, half of 110 measured Raman lines were met within 1.4%, and nine in ten within 7%; the line of largest area was the one that is measured strongest in 8 of 10 crystals (whose spectra we took from memory), and no efficiency was set against a measured one."}, "notes": ["Strongest means of largest area. Widths aren't calculated, and a narrow line may stand taller.", "Only a few kinds of bond are examined in naming a mode's motion, so it may also stretch others.", "Our tests of these vibrations against measurement had no crystal with a partly filled 4f shell in the core.", "Stability away from Γ wasn't calculated.", "The remaining notes are on the crystal's structure and ground state.", "Sm is calculated as trivalent, with its 4f electrons held in the core, so their moment and levels are left out. Its PAW file is pslibrary's, regenerated with an added f projector that was set by agreement with VASP.", "Sm's empty 4f level may really lie below the conduction band, and narrow the gap.", "The gap in r²SCAN is usually too narrow, unless a real 4f level lies inside it."], "caution": "Some of these results are doubtful; see the notes after them.", "structure": {"cell": {"a": 7.389, "b": 6.078, "c": 8.854}, "sites": [["Sm", "4a", 0.1177, 0.0619, 0], ["B", "4a", 0.1435, 0.5998, 0.1697], ["S", "4a", 0.0043, 0.3867, 0.5082], ["S", "4a", 0.1741, 0.8318, 0.2976], ["S", "4a", 0.2061, 0.8655, 0.6988]], "relaxed_in": "r²SCAN", "starting_structure": "a measured one from the Crystallography Open Database"}, "values": {"lines_allowed_by_symmetry": 57, "strongest_line_cm-1": 429, "strongest_line_percent_of_area": 10, "strongest_line_efficiency_1e-9_per_cm_per_sr": 150, "total_efficiency_1e-9_per_cm_per_sr": 1500, "lines": [{"frequency_cm-1": 72, "symmetry": "A2", "area_percent_of_strongest": 10, "kinetic_energy_and_motion": "Sm 94%"}, {"frequency_cm-1": 74, "symmetry": "A1", "area_percent_of_strongest": 7, "kinetic_energy_and_motion": "Sm 94%"}, {"frequency_cm-1": 79, "symmetry": "B2", "area_percent_of_strongest": 29, "kinetic_energy_and_motion": "Sm 81%, S 17%"}, {"frequency_cm-1": 84, "symmetry": "A1", "area_percent_of_strongest": 12, "kinetic_energy_and_motion": "Sm 88%"}, {"frequency_cm-1": 90, "symmetry": "A2", "area_percent_of_strongest": 5, "kinetic_energy_and_motion": "Sm 81%, S 18%"}, {"frequency_cm-1": 91, "symmetry": "B2", "area_percent_of_strongest": 27, "kinetic_energy_and_motion": "Sm 59%, S 39%"}, {"frequency_cm-1": 95, "symmetry": "B1", "area_percent_of_strongest": 8, "kinetic_energy_and_motion": "Sm 89%"}, {"frequency_cm-1": 105, "symmetry": "A2", "area_percent_of_strongest": 3, "kinetic_energy_and_motion": "Sm 86%"}, {"frequency_cm-1": 124, "symmetry": "B1", "area_percent_of_strongest": 3, "kinetic_energy_and_motion": "Sm 82%, S 17%"}, {"frequency_cm-1": 125, "symmetry": "B2", "area_percent_of_strongest": 16, "kinetic_energy_and_motion": "Sm 61%, S 36%"}, {"frequency_cm-1": 125, "symmetry": "A1", "area_percent_of_strongest": 38, "kinetic_energy_and_motion": "S 87%; shifts BS₃ groups"}, {"frequency_cm-1": 133, "symmetry": "B1", "area_percent_of_strongest": 2, "kinetic_energy_and_motion": "S 70%, Sm 24%; shifts BS₃ groups"}, {"frequency_cm-1": 134, "symmetry": "A2", "area_percent_of_strongest": 3, "kinetic_energy_and_motion": "S 81%; shifts BS₃ groups"}, {"frequency_cm-1": 141, "symmetry": "A1", "area_percent_of_strongest": 8, "kinetic_energy_and_motion": "S 67%, Sm 25%; shifts BS₃ groups"}, {"frequency_cm-1": 143, "symmetry": "B2", "area_percent_of_strongest": 5, "kinetic_energy_and_motion": "S 75%, Sm 18%"}, {"frequency_cm-1": 151, "symmetry": "B1", "area_percent_of_strongest": 14, "kinetic_energy_and_motion": "S 64%, Sm 26%; shifts BS₃ groups"}, {"frequency_cm-1": 155, "symmetry": "A1", "area_percent_of_strongest": 14, "kinetic_energy_and_motion": "S 79%; shifts BS₃ groups"}, {"frequency_cm-1": 158, "symmetry": "B1", "area_percent_of_strongest": 2, "kinetic_energy_and_motion": "S 91%; turns BS₃ groups"}, {"frequency_cm-1": 164, "symmetry": "A2", "area_percent_of_strongest": "<1", "kinetic_energy_and_motion": "S 91%; turns BS₃ groups"}, {"frequency_cm-1": 168, "symmetry": "B2", "area_percent_of_strongest": 3, "kinetic_energy_and_motion": "S 87%; shifts BS₃ groups"}, {"frequency_cm-1": 169, "symmetry": "A2", "area_percent_of_strongest": 5, "kinetic_energy_and_motion": "S 86%; shifts BS₃ groups"}, {"frequency_cm-1": 176, "symmetry": "A2", "area_percent_of_strongest": "<1", "kinetic_energy_and_motion": "S 88%; turns BS₃ groups"}, {"frequency_cm-1": 181, "symmetry": "B2", "area_percent_of_strongest": 15, "kinetic_energy_and_motion": "S 85%; turns BS₃ groups"}, {"frequency_cm-1": 187, "symmetry": "B1", "area_percent_of_strongest": 40, "kinetic_energy_and_motion": "S 88%; shifts BS₃ groups"}, {"frequency_cm-1": 187, "symmetry": "A1", "area_percent_of_strongest": 93, "kinetic_energy_and_motion": "S 97%; turns BS₃ groups"}, {"frequency_cm-1": 188, "symmetry": "A2", "area_percent_of_strongest": "<1", "kinetic_energy_and_motion": "S 91%; turns BS₃ groups"}, {"frequency_cm-1": 189, "symmetry": "A1", "area_percent_of_strongest": 59, "kinetic_energy_and_motion": "S 95%; turns BS₃ groups"}, {"frequency_cm-1": 206, "symmetry": "B1", "area_percent_of_strongest": 9, "kinetic_energy_and_motion": "S 93%; turns BS₃ groups"}, {"frequency_cm-1": 212, "symmetry": "B2", "area_percent_of_strongest": 11, "kinetic_energy_and_motion": "S 94%; turns BS₃ groups"}, {"frequency_cm-1": 215, "symmetry": "A2", "area_percent_of_strongest": 27, "kinetic_energy_and_motion": "S 89%; stretches Sm–S"}, {"frequency_cm-1": 215, "symmetry": "A1", "area_percent_of_strongest": 21, "kinetic_energy_and_motion": "S 87%; turns BS₃ groups"}, {"frequency_cm-1": 229, "symmetry": "B2", "area_percent_of_strongest": 3, "kinetic_energy_and_motion": "S 95%; turns BS₃ groups"}, {"frequency_cm-1": 235, "symmetry": "B1", "area_percent_of_strongest": 35, "kinetic_energy_and_motion": "S 94%; turns BS₃ groups"}, {"frequency_cm-1": 275, "symmetry": "A2", "area_percent_of_strongest": "<1", "kinetic_energy_and_motion": "S 95%; bends BS₃ groups"}, {"frequency_cm-1": 278, "symmetry": "B2", "area_percent_of_strongest": 59, "kinetic_energy_and_motion": "S 94%; bends BS₃ groups"}, {"frequency_cm-1": 283, "symmetry": "B1", "area_percent_of_strongest": 12, "kinetic_energy_and_motion": "S 94%; bends BS₃ groups"}, {"frequency_cm-1": 287, "symmetry": "A1", "area_percent_of_strongest": 16, "kinetic_energy_and_motion": "S 94%; bends BS₃ groups"}, {"frequency_cm-1": 306, "symmetry": "A1", "area_percent_of_strongest": 34, "kinetic_energy_and_motion": "S 95%; bends BS₃ groups"}, {"frequency_cm-1": 310, "symmetry": "B1", "area_percent_of_strongest": 20, "kinetic_energy_and_motion": "S 97%; bends BS₃ groups"}, {"frequency_cm-1": 317, "symmetry": "B2", "area_percent_of_strongest": 3, "kinetic_energy_and_motion": "S 95%; bends BS₃ groups"}, {"frequency_cm-1": 334, "symmetry": "A2", "area_percent_of_strongest": "<1", "kinetic_energy_and_motion": "S 97%; bends BS₃ groups"}, {"frequency_cm-1": 424, "symmetry": "B2", "area_percent_of_strongest": 5, "kinetic_energy_and_motion": "B 76%, S 24%; bends BS₃ groups"}, {"frequency_cm-1": 428, "symmetry": "A2", "area_percent_of_strongest": 31, "kinetic_energy_and_motion": "B 68%, S 32%; bends BS₃ groups"}, {"frequency_cm-1": 429, "symmetry": "A1", "area_percent_of_strongest": 100, "kinetic_energy_and_motion": "B 65%, S 35%; bends BS₃ groups"}, {"frequency_cm-1": 429, "symmetry": "B1", "area_percent_of_strongest": 36, "kinetic_energy_and_motion": "B 70%, S 30%; bends BS₃ groups"}, {"frequency_cm-1": 457, "symmetry": "A2", "area_percent_of_strongest": "<1", "kinetic_energy_and_motion": "S 82%, B 18%; stretches B–S symmetrically"}, {"frequency_cm-1": 458, "symmetry": "B1", "area_percent_of_strongest": "<1", "kinetic_energy_and_motion": "S 85%, B 15%; stretches B–S symmetrically"}, {"frequency_cm-1": 462, "symmetry": "A1", "area_percent_of_strongest": 64, "kinetic_energy_and_motion": "S 79%, B 21%; stretches B–S symmetrically"}, {"frequency_cm-1": 462, "symmetry": "B2", "area_percent_of_strongest": 17, "kinetic_energy_and_motion": "S 91%; stretches B–S symmetrically"}, {"frequency_cm-1": 809, "symmetry": "B2", "area_percent_of_strongest": 16, "kinetic_energy_and_motion": "B 84%, S 16%; stretches B–S antisymmetrically"}, {"frequency_cm-1": 812, "symmetry": "A1", "area_percent_of_strongest": 7, "kinetic_energy_and_motion": "B 85%, S 15%; stretches B–S antisymmetrically"}, {"frequency_cm-1": 820, "symmetry": "A2", "area_percent_of_strongest": 20, "kinetic_energy_and_motion": "B 84%, S 16%; stretches B–S antisymmetrically"}, {"frequency_cm-1": 821, "symmetry": "B1", "area_percent_of_strongest": 4, "kinetic_energy_and_motion": "B 84%, S 16%; stretches B–S antisymmetrically"}, {"frequency_cm-1": 859, "symmetry": "A1", "area_percent_of_strongest": 37, "kinetic_energy_and_motion": "B 85%, S 15%; stretches B–S antisymmetrically"}, {"frequency_cm-1": 871, "symmetry": "A2", "area_percent_of_strongest": 6, "kinetic_energy_and_motion": "B 84%, S 16%; stretches B–S antisymmetrically"}, {"frequency_cm-1": 879, "symmetry": "B1", "area_percent_of_strongest": 10, "kinetic_energy_and_motion": "B 84%, S 16%; stretches B–S antisymmetrically"}, {"frequency_cm-1": 880, "symmetry": "B2", "area_percent_of_strongest": 1, "kinetic_energy_and_motion": "B 85%; stretches B–S antisymmetrically"}], "optical_modes_by_where_symmetry_allows_them": {"Raman": "15A2", "Raman and infrared": "14A1 + 14B1 + 14B2"}, "mean_electronic_permittivity": 6.22}, "ground_state": {"method": "r²SCAN", "program": "our DFT code", "energy_above_hull_meV_per_atom": 0, "magnetic_order_without_4f_moments": "none"}, "notes_on_the_results": {"notes": ["The line at 187 cm⁻¹ is 93% as strong as the strongest, so a small error could make them change places.", "A spectrum might not resolve the strongest and the lines at 427.8 and 428.8 cm⁻¹. As one line, they would have an efficiency of 248 × 10⁻⁹ per cm and steradian, but only vibrations that symmetry makes equal count as one line here.", "In the vibration at 429 cm⁻¹, with the largest move of an atom taken as 0.1 Å, the first-order changes of length include +0.01 to +0.02 Å for B–S (1.80 to 1.82 Å long) and −0.03 to +0.02 Å for Sm–S (2.86 to 3.01 Å long, and changing most at 2.99).", "For the three strongest lines, the sites with at least 15% of the kinetic energy are: B (65%) in the A1 line at 429 cm⁻¹; S3 (41%), S1 (38%) and S2 (18%) in the A1 line at 187 cm⁻¹; S3 (27%), S2 (26%), S1 (26%) and B (21%) in the A1 line at 462 cm⁻¹. An element's sites are numbered in the structure's order.", "With a least direct gap of only 2.76 eV in r²SCAN, the Raman strengths are rough, and in our test a gap of 1.2 eV gave ZnO the wrong strongest line. They grow fast as a gap narrows, so any error in the gap shows in them, and a laser of 2.33 eV that is near the real gap, or above it, gives other strengths, by resonance.", "Polar modes are given at their transverse frequencies, with only the Raman area that is scattered within about 15 cm⁻¹ of those. Their longitudinal and oblique waves scatter at other frequencies, up to 897 cm⁻¹, and are left out of the lines, the total and the shares."]}, "run_times": {"this_property": ["Our DFT code, r²SCAN DFPT Γ-point phonons, permittivity and Born charges with their ground state (20 atoms, 54 k-points, 96-point k-mesh for the field's response in a reduced basis): 15 min on 16 vCPUs (AMD EPYC).", "Our DFT code, r²SCAN DFPT Raman tensors and χ⁽²⁾ with their ground state (20 atoms, 36 k-points, 144-point k-mesh for the field's response in a reduced basis): 12 min on 16 vCPUs (AMD EPYC).", "Together these used 7.1 vCPU-hours."]}}